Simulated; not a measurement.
{"material": "amorphous SiO₂/largely crystalline HfO₂ with an oxide layer of 50% Be and 50% P", "family": "dipole layers between amorphous silica and largely crystalline hafnia", "design": {"dopant": "Be", "codopant": "P", "share": 50}, "added_cations_1e14_per_cm2": {"Be": 3.63, "P": 3.63}, "method": "Learned potentials made this structure. NEP89 quenched the two films, and PET-MAD relaxed them, and then, with every mass set to 25 u, melted the middle of the stack at 5000 K, held it at 3200 K for 4.5 ps, cooled it to 1400 K in 9 ps and then to 100 K, and relaxed it. r²SCAN at 500 eV (PAW, Γ point, dipole correction) then relaxed it for up to 12 steps, towards 0.12 eV/Å. Atoms tagged 0 stayed where the potentials put them, and those tagged 2 moved as one body. The undoped stacks' and crystalline oxides' values were calculated beforehand in the DFT code, with the same PAW files. A threshold shift is the vacuum step of a blank, which is the same stack with a layer of HfO₂, less this stack's. In trials with P alone, no chain of bonds joined the silica to the hafnia in 3 of 16 cells. The shift of such a cell is that of two separate faces with the oxide between them, and not of a bonded gate stack.", "check_against_measurements": "This method missed its check: for six elements, differences between mean shifts were 0.32 V off, where 0.25 was allowed and predicting no change gives 0.44. That supports a large change's direction, and not its size. The other quantities are unchecked. No measured shift was compared for Be. No measured shift was compared for P.", "limits": "There is no silicon channel, gate metal or fixed charge, and the layer was put at the interface by hand. The potentials have no explicit long-range electrostatics. PET-MAD's energies favour large dipoles more than r²SCAN's do, so it probably exaggerates differences between layers. The slab's free faces can set its gap. The melt's height is fixed by an assumed volume for each oxide, which the added thickness mostly repeats.", "note": "This is one small glass. Its step scatters from glass to glass by 0.6 to 1.2 V, depending on the layer, so only the mean of many is a prediction. A state's shares are as the DFT code divides it among the atoms, and another division would give other shares.", "zero_of_the_shifts": "The blank only adds HfO₂ to HfO₂, which should shift nothing, yet its vacuum step lies 0.26 ± 0.05 V from that of the stack with no layer, for an unknown cause. So the zero of these shifts is unsure by about that much, and those from the blank were mostly more negative than the measured ones. This layer's mean shift is negative from the blank and positive from the stack with no layer, so the calculation doesn't show which way it moves a threshold.", "threshold_shift_of_all_cells_V": {"mean": -0.254, "standard_error": 0.106, "cells": 126, "mean_from_the_stack_with_no_layer": 0.026}, "r2SCAN": {"vacuum_step_hafnia_less_silica_eV": -2.198, "slab_gap_eV": 3.889, "highest_filled_state_shares": {"Si": 0.03, "O": 0.94, "Hf": 0.0, "Be": 0.02, "P": 0.0}, "lowest_empty_state_shares": {"Si": 0.0, "O": 0.4, "Hf": 0.6, "Be": 0.0, "P": 0.0}, "threshold_shift_V": 0.106, "largest_force_left_eV_per_angstrom": 0.455, "dopants": {"Be": {"effective_coordination_number": 2.69, "oxygen_bond_angstrom": 1.521, "share_of_its_oxygens_on_Si": 0.56, "share_of_its_oxygens_on_Hf": 0.22}, "P": {"effective_coordination_number": 3.93, "oxygen_bond_angstrom": 1.534, "share_of_its_oxygens_on_Si": 0.27, "share_of_its_oxygens_on_Hf": 0.47}}, "Si_O_Si_bridges": 43, "oxygens_on_one_Si": 10, "O_O_bonds": 0}, "structure_from_the_learned_potentials": {"cell_angstrom": [10.5, 10.5, 29.0], "elements": "Si O Si Si Si O O O O Si O O Si O O O O O Si O O Si O O Si Si O Si O Si O O O O Si O O Si O Si O O O Si Si O Si Si Si O Si O O O Si O O O O O O O O Si O O O O O Si O O O Hf Hf Hf Hf Hf Hf O Hf O Hf O O O O O Hf Hf O O O O Hf O O O Hf O O O O O Hf O O O O Hf Hf Hf Hf O O O O O O O O Hf O Hf O O O Hf O O O O Hf O O O O Hf O Hf O O Hf O O Be O O P Be O O O O Be O P O O O O O O P Be P", "tags": "1111011000111011111000110010011000100100011110010011110001100100001101111212212111112121222112222111121212112122121122111121122111221122222212221111111111111111111111", "positions_angstrom": [[8.822, 8.698, 12.292], [9.144, 10.267, 12.575], [6.078, 7.725, 11.727], [2.166, 7.065, 9.495], [8.864, 7.868, 6.406], [10.319, 2.039, 12.018], [0.945, 4.92, 12.293], [5.533, 2.681, 6.743], [7.373, 4.471, 6.103], [2.384, 2.802, 8.959], [2.652, 10.129, 12.343], [9.47, 4.01, 10.337], [5.122, 4.884, 11.731], [10.433, 10.126, 8.634], [2.311, 7.97, 10.823], [9.084, 1.452, 9.819], [9.024, 8.23, 10.69], [3.411, 1.872, 9.766], [7.99, 7.548, 9.547], [9.747, 3.645, 5.454], [7.304, 3.575, 8.547], [9.928, 2.061, 5.834], [5.995, 6.168, 12.188], [9.198, 1.925, 14.358], [4.35, 5.27, 8.863], [6.373, 3.944, 7.254], [1.206, 5.827, 9.795], [0.784, 9.171, 7.622], [3.167, 4.187, 8.744], [2.287, 5.368, 13.03], [2.474, 4.408, 14.402], [6.188, 0.344, 5.724], [8.029, 0.079, 7.57], [1.421, 7.861, 8.307], [10.126, 2.5, 10.505], [2.064, 2.247, 7.495], [4.922, 0.519, 8.077], [6.145, 1.945, 12.172], [10.311, 8.581, 6.485], [8.949, 4.845, 6.236], [3.718, 6.763, 8.942], [2.405, 6.868, 13.503], [7.258, 8.419, 12.6], [8.524, 4.554, 9.093], [4.525, 0.723, 9.667], [1.906, 10.106, 6.938], [2.13, 1.106, 6.362], [9.083, 1.358, 12.822], [5.07, 1.144, 6.577], [5.334, 5.141, 7.594], [3.342, 9.091, 11.369], [4.672, 8.415, 12.039], [5.616, 1.155, 10.838], [8.049, 5.944, 9.713], [7.746, 10.481, 5.964], [3.649, 1.097, 5.778], [9.071, 6.394, 5.731], [5.25, 4.868, 10.125], [5.687, 3.477, 12.266], [9.815, 1.931, 7.463], [0.899, 1.515, 5.363], [3.905, 9.799, 10.017], [9.45, 4.824, 7.793], [9.256, 0.728, 8.402], [8.181, 7.773, 7.891], [7.981, 8.925, 5.524], [3.577, 4.986, 12.127], [7.745, 1.919, 12.136], [8.751, 1.072, 5.247], [10.025, 8.179, 15.029], [6.52, 7.934, 10.136], [1.04, 2.779, 9.822], [2.089, 8.718, 19.01], [6.98, 9.045, 23.324], [5.256, 7.385, 18.299], [8.73, 6.461, 22.225], [5.227, 1.209, 22.223], [3.278, 4.897, 19.64], [5.228, 6.459, 22.226], [6.606, 3.332, 18.584], [7.162, 4.958, 19.594], [3.829, 3.122, 18.933], [8.494, 2.238, 18.122], [2.973, 9.203, 14.764], [1.726, 10.34, 23.694], [8.976, 3.907, 19.286], [10.483, 5.052, 21.746], [1.755, 6.184, 20.195], [10.479, 9.048, 23.325], [1.728, 6.459, 22.23], [10.475, 10.302, 21.741], [1.785, 0.808, 20.066], [0.015, 6.72, 18.24], [3.476, 10.297, 21.739], [10.479, 3.796, 23.327], [6.979, 2.322, 21.935], [1.726, 2.646, 23.75], [7.032, 6.222, 18.036], [8.614, 7.634, 18.043], [3.504, 0.707, 18.009], [8.693, 6.312, 20.09], [8.73, 7.897, 23.752], [10.216, 9.834, 15.149], [5.228, 10.338, 23.695], [6.916, 10.034, 19.578], [10.479, 7.578, 21.935], [8.813, 4.456, 14.118], [8.683, 3.316, 16.41], [8.726, 10.338, 23.699], [3.435, 10.018, 19.642], [8.73, 1.21, 22.224], [3.479, 9.045, 23.323], [10.325, 10.409, 19.613], [1.728, 7.899, 23.753], [5.238, 0.872, 20.04], [5.074, 8.76, 19.75], [6.98, 10.295, 21.739], [3.478, 7.572, 21.937], [3.467, 6.16, 18.123], [8.795, 9.008, 19.595], [3.948, 8.243, 16.981], [5.204, 1.936, 18.044], [10.478, 2.33, 21.932], [1.918, 2.086, 18.175], [6.839, 8.693, 17.996], [6.979, 7.572, 21.936], [8.725, 5.088, 23.696], [1.878, 7.344, 17.51], [8.596, 0.974, 20.079], [1.14, 0.859, 16.558], [5.228, 2.646, 23.749], [3.474, 5.045, 21.743], [0.004, 5.23, 19.625], [5.246, 5.908, 19.984], [6.976, 5.046, 21.741], [3.477, 2.323, 21.936], [5.226, 5.087, 23.699], [3.477, 3.794, 23.326], [8.73, 2.646, 23.752], [1.726, 1.211, 22.221], [10.454, 1.696, 18.645], [5.229, 7.897, 23.75], [6.978, 3.794, 23.324], [1.728, 5.089, 23.706], [9.729, 7.934, 13.441], [0.544, 5.115, 10.894], [1.026, 7.744, 15.567], [10.446, 9.461, 17.662], [4.908, 1.132, 14.917], [2.908, 10.392, 13.792], [0.371, 3.456, 15.305], [6.921, 0.865, 18.086], [5.838, 1.257, 13.65], [8.918, 7.69, 16.075], [2.199, 7.932, 14.484], [1.465, 5.436, 16.494], [9.287, 3.394, 14.992], [5.193, 10.279, 15.585], [3.487, 1.224, 14.394], [1.449, 3.874, 19.164], [9.049, 0.76, 16.758], [2.464, 3.179, 16.555], [5.242, 2.197, 15.985], [1.706, 4.184, 15.707], [4.063, 9.249, 15.814], [10.36, 0.051, 16.518]]}, "structure_after_r2SCAN": {"cell_angstrom": [10.5, 10.5, 29.0], "elements": "Si O Si Si Si O O O O Si O O Si O O O O O Si O O Si O O Si Si O Si O Si O O O O Si O O Si O Si O O O Si Si O Si Si Si O Si O O O Si O O O O O O O O Si O O O O O Si O O O Hf Hf Hf Hf Hf Hf O Hf O Hf O O O O O Hf Hf O O O O Hf O O O Hf O O O O O Hf O O O O Hf Hf Hf Hf O O O O O O O O Hf O Hf O O O Hf O O O O Hf O O O O Hf O Hf O O Hf O O Be O O P Be O O O O Be O P O O O O O O P Be P", "tags": "1111011000111011111000110010011000100100011110010011110001100100001101111212212111112121222112222111121212112122121122111121122111221122222212221111111111111111111111", "positions_angstrom": [[8.697, 8.61, 12.114], [9.096, 10.147, 12.395], [5.947, 7.653, 11.664], [2.133, 6.992, 9.448], [8.864, 7.868, 6.406], [10.206, 2.015, 12.026], [0.85, 5.006, 12.246], [5.533, 2.681, 6.743], [7.373, 4.471, 6.103], [2.384, 2.802, 8.959], [2.424, 9.962, 12.296], [9.471, 4.003, 10.324], [5.045, 4.789, 11.703], [10.433, 10.126, 8.634], [2.239, 7.823, 10.82], [9.059, 1.459, 9.812], [8.91, 8.228, 10.532], [3.4, 1.865, 9.764], [7.875, 7.493, 9.476], [9.747, 3.645, 5.454], [7.304, 3.575, 8.547], [9.928, 2.061, 5.834], [5.841, 6.114, 12.205], [9.03, 1.615, 14.299], [4.35, 5.27, 8.863], [6.373, 3.944, 7.254], [1.16, 5.751, 9.685], [0.784, 9.171, 7.622], [3.167, 4.187, 8.744], [2.244, 5.307, 12.958], [2.367, 4.27, 14.28], [6.188, 0.344, 5.724], [8.029, 0.079, 7.57], [1.421, 7.861, 8.307], [10.114, 2.489, 10.503], [2.064, 2.247, 7.495], [4.922, 0.519, 8.077], [6.014, 1.817, 12.134], [10.311, 8.581, 6.485], [8.949, 4.845, 6.236], [3.718, 6.763, 8.942], [2.528, 6.759, 13.523], [7.143, 8.379, 12.487], [8.521, 4.541, 9.079], [4.438, 0.656, 9.634], [1.906, 10.106, 6.938], [2.13, 1.106, 6.362], [8.972, 1.213, 12.714], [5.07, 1.144, 6.577], [5.334, 5.141, 7.594], [3.209, 9.013, 11.308], [4.575, 8.41, 11.965], [5.531, 1.007, 10.81], [8.008, 5.906, 9.704], [7.746, 10.481, 5.964], [3.649, 1.097, 5.778], [9.071, 6.394, 5.731], [5.254, 4.824, 10.11], [5.569, 3.357, 12.239], [9.815, 1.931, 7.463], [0.899, 1.515, 5.363], [3.709, 9.773, 9.956], [9.45, 4.824, 7.793], [9.256, 0.728, 8.402], [8.181, 7.773, 7.891], [7.981, 8.925, 5.524], [3.474, 4.856, 12.011], [7.61, 1.78, 12.106], [8.751, 1.072, 5.247], [9.767, 7.857, 14.733], [6.386, 7.808, 10.069], [1.044, 2.756, 9.854], [1.363, 8.296, 19.1], [6.572, 8.453, 22.964], [4.817, 6.912, 18.077], [8.322, 5.869, 21.865], [4.82, 0.617, 21.862], [2.866, 4.438, 19.265], [4.82, 5.867, 21.866], [6.271, 2.77, 18.305], [6.749, 4.416, 19.259], [3.464, 2.661, 18.637], [8.172, 1.637, 17.974], [2.548, 9.153, 14.815], [1.319, 9.748, 23.333], [8.571, 3.349, 19.12], [10.075, 4.46, 21.386], [1.315, 5.672, 19.836], [10.071, 8.456, 22.965], [1.32, 5.867, 21.869], [10.068, 9.71, 21.381], [1.522, 0.343, 19.735], [-0.455, 6.284, 17.93], [3.069, 9.705, 21.378], [10.071, 3.204, 22.967], [6.572, 1.73, 21.575], [1.318, 2.054, 23.39], [6.555, 5.673, 17.69], [8.11, 7.048, 17.632], [3.064, 0.261, 17.62], [8.254, 5.792, 19.722], [8.322, 7.305, 23.392], [9.956, 9.506, 14.816], [4.82, 9.746, 23.335], [6.572, 9.512, 19.227], [10.072, 6.986, 21.574], [8.262, 4.074, 14.265], [8.831, 2.86, 16.447], [8.319, 9.746, 23.339], [3.05, 9.461, 19.226], [8.322, 0.618, 21.864], [3.071, 8.453, 22.963], [10.147, 9.727, 19.244], [1.321, 7.307, 23.393], [4.813, 0.309, 19.668], [4.708, 8.204, 19.562], [6.573, 9.703, 21.379], [3.07, 6.98, 21.577], [3.034, 5.842, 17.835], [8.494, 8.495, 19.018], [3.369, 8.241, 17.169], [4.829, 1.448, 17.75], [10.07, 1.738, 21.572], [1.52, 1.655, 17.854], [6.382, 8.176, 17.656], [6.572, 6.98, 21.576], [8.318, 4.496, 23.336], [1.351, 7.026, 17.312], [8.198, 0.373, 19.75], [0.656, 0.788, 16.103], [4.821, 2.054, 23.389], [3.067, 4.453, 21.383], [-0.427, 4.716, 19.275], [4.828, 5.385, 19.653], [6.568, 4.454, 21.381], [3.07, 1.731, 21.575], [4.819, 4.495, 23.339], [3.069, 3.202, 22.966], [8.322, 2.054, 23.392], [1.318, 0.619, 21.861], [10.142, 1.093, 18.445], [4.821, 7.305, 23.389], [6.571, 3.202, 22.964], [1.321, 4.497, 23.346], [9.563, 7.664, 13.14], [0.498, 5.095, 10.816], [0.733, 7.382, 15.296], [10.582, 9.114, 17.208], [4.626, 0.998, 14.763], [2.592, 10.265, 13.739], [0.154, 3.371, 14.802], [6.529, 0.35, 17.77], [5.622, 1.045, 13.553], [8.625, 7.376, 15.748], [2.001, 7.799, 14.391], [1.105, 5.142, 16.308], [9.08, 3.071, 14.941], [4.798, 10.178, 15.564], [3.23, 1.114, 14.199], [1.038, 3.414, 18.803], [8.699, 0.11, 16.616], [2.111, 2.889, 16.316], [4.959, 2.096, 15.785], [1.452, 3.946, 15.464], [3.534, 9.299, 15.976], [10.096, -0.29, 16.18]]}, "run_times": ["melt and quench of 2 cells with the learned potential PET-MAD, 64 runs (166 atoms): 2,256 to 5,092 s each on 4 vCPUs (AMD EPYC, Intel Xeon).", "r²SCAN relaxation, 126 runs (166 atoms): 120 to 810 s each on 16 vCPUs (AMD EPYC, Intel Xeon).", "HSE06 single point, 4 runs (166 atoms): 592 to 668 s each on 16 vCPUs (AMD EPYC, Intel Xeon)."]}